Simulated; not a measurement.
{"step": "CF3C(O)2CC(CF3)O* → CF3C(O)CC(CF3)O* + O*", "face": "Rh(100)", "about": "Part of a network of reactions for the thermal atomic layer deposition of Rh on itself. The slab was cut from the crystal at rev-vdW-DF2's lattice (a = 3.811 Å), and is 7.6 Å thick, with its lowest 60% of atoms held. In rev-vdW-DF2 its surface energy is 14% above that of the lowest face that was tried, (111). In rev-vdW-DF2's tests of this slab with Cl, CO and an adatom, a finer k-mesh than the energies' moved an energy of adsorption by up to 0.01 eV (0.6%), a wider cell (where the site was the same) by 0.007 eV (0.4%), and more held layers by 0.02 eV (1.1%), where the percentages are of those energies' mean size.", "method": "Plane-wave PAW DFT in our DFT code. rev-vdW-DF2 made the structures and vibrations, from starts that learned potentials proposed, and r²SCAN+rVV10, optB88-vdW and RPBE are single points on those structures. optB88-vdW is close kin to rev-vdW-DF2, so their agreement shows little, and RPBE has no dispersion, so it binds large fragments too weakly. A star marks what is adsorbed. Each fragment is alone in its cell on a clean face, where a film that grows is crowded and rough. Energies are electronic, with no zero-point energy unless they say so. The slab is Rh125, with its lowest 75 atoms held, in a cell of 1.82 nm² by 25 Å, with a dipole correction. Its k-mesh is 2×2 shifted for structures and 3×3 shifted for energies, which are extrapolated from a Gaussian smearing of 0.2 eV. Each energy had a search for lower electronic states. rev-vdW-DF2's also tested for a magnet, and the other methods have spin only where it found one. Wavenumbers are with the slab held still, so by the reduced mass the stretch of a bond to one of its atoms is too low, by up to about half where that atom is much the lighter. Reactants and products are each at their lowest found, and apart, from runs that aren't among those timed here. Atoms count as bonded within 1.22 times the sum of their covalent radii plus 0.1 Å, and hollows of different stacking aren't told apart.", "search": "The learned potential PET-MAD began 18 scans and 40 guesses with the bonds half made, and refined the lowest, which it also tried at 24 other places. Another learned potential climbed from 32 copies of the lowest tops. DFT tried 1 of the lowest paths, and a lower one may exist. Moves between sites and conformers are taken to be faster than the step. One calculator jumped between all these structures, which is the likely cause of any warning on its trajectory's energy.", "known_errors": ["Against 15 barriers of small molecules on Ru, Rh, Ir and NiAl, derived from measurements (three are those of functionals that match molecular beams, one of them RPBE), the mean absolute error was 0.41 eV (46% of the mean size) in rev-vdW-DF2, 0.50 (55%) in r²SCAN+rVV10, 0.35 (39%) in optB88-vdW and 0.16 (18%) in RPBE. On average rev-vdW-DF2 put the 7 from the gas 0.56 eV (77%) too low, the 5 splittings on the surface 0.29 eV (31%) too low and the 3 recombinations 0.28 eV (22%) too high. In rev-vdW-DF2, 29 differences between them of over 0.2 eV (0.87 on average) were 58% off, and 86% had the right sign. So rev-vdW-DF2 missed our pass mark (0.2 eV and 25%, with differences under 50% off and 85% right in sign). RPBE met it. Trends between faces are barely tested. No measured case had a halogen, a precursor or a large ligand, or was on Mo or a silicide.", "A random 162 steps were searched again on PET-MAD alone, about three times as hard and from another seed. In rev-vdW-DF2 its top was over 0.1 eV lower (about 14% of a typical barrier) in 24, and that much higher in 11. Only 10 of the lower ones were converged saddles that lead to the products, and those were at most 0.5 eV lower.", "As a test of the program alone, VASP made r²SCAN+rVV10 single points on the same structures for 1099 steps of smaller fragments without spin. Its barriers differed from our DFT code's by a mean 0.004 eV (0.6% of their mean size), and by at most 0.03."], "outcome": "The top is a saddle that was converged on DFT's forces, with a negative curvature along its mode. DFT relaxations from its two sides gave the structures before and after it. Those could stop at 0.05 eV/Å, so either may be a shelf and no true minimum.", "top_above_the_reactants_eV": {"rev-vdW-DF2": 0.2, "r²SCAN+rVV10": 0.27, "optB88-vdW": 0.16, "RPBE": 0.17, "range": "0.11 eV, 55% of their mean size (0.11 eV without RPBE)"}, "reaction_energy_eV": {"rev-vdW-DF2": -0.87, "r²SCAN+rVV10": -0.95, "optB88-vdW": -0.85, "RPBE": -0.8, "range": "0.15 eV, 17% of their mean size (0.10 eV without RPBE)", "signs": "agree"}, "rates": {"about": "By transition-state theory, at kT/h over the highest in free energy of the top and the two sides, with no tunnelling, diffusion or count of equivalent paths. Where two fragments meet, a constant is per site, and is to be multiplied by both coverages. The adsorbate's atoms vibrate harmonically on a rigid slab, with imaginary modes and those under 50 cm⁻¹ raised to that, which understates the entropy of what is loosely bound.", "°C": [200, 300, 400], "forward": {"rev-vdW-DF2_zero_point_change_to_the_top_eV": -0.03, "rev-vdW-DF2_prefactor_over_the_top_at_300_°C_per_s": "1.5e+13", "log10_rate_constant_per_s": {"rev-vdW-DF2": [11.4, 11.7, 12.0], "r²SCAN+rVV10": [10.6, 11.1, 11.5], "optB88-vdW": [11.7, 12.0, 12.2], "RPBE": [11.6, 12.0, 12.2], "range": [1.1, 0.9, 0.7], "range_without_RPBE": [1.1, 0.9, 0.7]}}, "backward": {"rev-vdW-DF2_zero_point_change_to_the_top_eV": 0.02, "rev-vdW-DF2_prefactor_over_the_top_at_300_°C_per_s": "9.8e+11", "log10_rate_constant_per_s": {"rev-vdW-DF2": [0.4, 2.4, 3.8], "r²SCAN+rVV10": [-1.1, 1.1, 2.7], "optB88-vdW": [0.9, 2.8, 4.2], "RPBE": [1.4, 3.2, 4.5], "range": [2.5, 2.1, 1.8], "range_without_RPBE": [2.0, 1.7, 1.5]}}}, "in_rev-vdW-DF2": {"apart": {"CF3C(O)2CC(CF3)O*": "O to 2 Rh (×2); C to 2 Rh (×2); O to 1 Rh", "O*": "O to 4 Rh", "CF3C(O)CC(CF3)O*": "O to 2 Rh (×2); C to 1 Rh (×2); C to 2 Rh"}, "along_the_path": {"before": {"eV_against_the_top_on_the_structures_mesh": -0.2, "parting_C4–O6_Å": 1.5, "bonded": "O to 2 Rh (×2); C to 2 Rh (×2); O to 1 Rh"}, "top": {"eV_against_the_top_on_the_structures_mesh": 0.0, "parting_C4–O6_Å": 2.04, "bonded": "O to 2 Rh (×2); C to 1 Rh; C to 2 Rh; O to 1 Rh"}, "after": {"eV_against_the_top_on_the_structures_mesh": -0.62, "parting_C4–O6_Å": 3.09, "bonded": "O to 2 Rh (×2); C to 1 Rh; C to 2 Rh; O to 3 Rh"}}, "at_the_top": {"bonds_to_the_slab_Å": {"O1–Rh(s)": [2.08, 2.19], "C2–Rh(s)": [2.35], "C3–Rh(s)": [2.03, 2.05], "O5–Rh(s)": [2.13], "O6–Rh(s)": [1.93, 2.02]}, "own_bonds_Å": {"O1–C2": 1.35, "C2–C3": 1.43, "C3–C4": 1.5, "C4–O5": 1.26, "C4–C7": 1.55, "C7–F8": 1.35, "C7–F9": 1.35, "C7–F10": 1.34, "C2–C11": 1.53, "C11–F12": 1.35, "C11–F13": 1.35, "C11–F14": 1.35}, "bader_charge_e": -1.6, "bader_charges_e": {"O1": -0.98, "C2": 0.56, "C3": -0.17, "C4": 0.95, "O5": -1.06, "O6": -0.73, "C7": 1.8, "F8": -0.61, "F9": -0.62, "F10": -0.62, "C11": 1.77, "F12": -0.63, "F13": -0.64, "F14": -0.61}, "work_function_eV": {"clean": 5.37, "with_it": 5.75}, "d_band_centre_of_the_bonded_atoms_when_clean_eV": -1.69, "largest_move_of_a_slab_atom_Å": 0.2, "wavenumbers_cm-1": "213i 50 54 58 63 73 100 128 154 165 175 192 258 282 323 363 390 416 435 453 466 485 501 528 558 585 595 644 683 696 754 820 1020 1065 1086 1089 1109 1137 1188 1218 1340 1424", "structure_Å": "O1 0.00 0.00 1.63; C2 1.20 -0.52 1.96; C3 2.43 0.09 1.59; C4 3.71 0.16 2.37; O5 4.72 -0.54 2.08; O6 3.99 1.94 1.43; C7 3.73 0.78 3.78; F8 3.65 -0.19 4.72; F9 2.69 1.62 3.96; F10 4.87 1.46 3.99; C11 1.08 -1.51 3.13; F12 2.22 -2.22 3.29; F13 0.07 -2.40 2.95; F14 0.83 -0.85 4.28; Rh(s) -0.30 -1.30 0.03; Rh(s) -0.23 1.53 0.07; Rh(s) 2.40 -1.29 0.09; Rh(s) 2.44 1.55 0.19; Rh(s) 5.13 -1.22 0.10; Rh(s) 5.25 1.56 0.02"}}, "notes": ["Whatever has over nine atoms other than H is in a wider cell than the rest. Each energy is taken against its own cell's clean slab."], "run_times": ["a search for a fragment's poses with the learned potential PET-MAD (139 atoms): 1,555 s on 16 vCPUs (AMD EPYC).", "a search for a step's saddles with the learned potential PET-MAD (139 atoms): 3,120 s on 16 vCPUs (AMD EPYC).", "rev-vdW-DF2 search for a saddle and its ends in our DFT code, with the learned potential PET-MAD choosing the steps (139 atoms): 1,707 s on 16 vCPUs (Intel Xeon).", "rev-vdW-DF2 relaxation of a slab in our DFT code (125 atoms): 209 s on 16 vCPUs (Intel Xeon).", "a run of our DFT code that needed more memory, 2 runs (125 to 139 atoms): 529 to 912 s each on 16 vCPUs (Intel Xeon).", "rev-vdW-DF2 single point on a slab in our DFT code, with a search for lower electronic states, 2 runs (125 to 139 atoms): 456 to 1,073 s each on 32 vCPUs (AMD EPYC, Intel Xeon).", "r²SCAN+rVV10 single point on a slab in our DFT code, with a search for lower electronic states, 2 runs (125 to 139 atoms): 410 to 561 s each on 16 vCPUs (AMD EPYC, Intel Xeon).", "optB88-vdW single point on a slab in our DFT code, with a search for lower electronic states, 2 runs (125 to 139 atoms): 151 to 202 s each on 16 vCPUs (AMD EPYC, Intel Xeon).", "RPBE single point on a slab in our DFT code, with a search for lower electronic states, 2 runs (125 to 139 atoms): 164 to 285 s each on 16 vCPUs (Intel Xeon).", "rev-vdW-DF2 single point on a slab in our DFT code, with a search for lower electronic states (125 atoms): 210 s on 16 vCPUs (Intel Xeon).", "searches for saddles and their ends with a learned potential, and not DFT (139 atoms): 61 s on one shared H100.", "rev-vdW-DF2 force constants of an adsorbate by finite differences in our DFT code, 3 runs (139 atoms): 986 to 1,525 s each on 16 vCPUs (AMD EPYC)."]}